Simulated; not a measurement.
{"formula": "Mg14CoVO16", "space_group": "P4/mmm", "property": "Bader charges", "method": {"name": "r²SCAN+U (U = 2.3 eV on Co and 1 eV on V), with Bader's analysis of the density", "program": "our DFT code", "known_error": "In our tests on over 100 crystals, our DFT code's and VASP's mean charges of an element differed by 0.01 e in the median, and by about 0.3 e at most, in perchlorates, where our DFT code's match a calculation with all the electrons."}, "notes": ["Sites are numbered by element in the order of the structure's list, and are given only where an element's atoms differ by 0.05 e or more.", "A Bader charge is not an oxidation state: in a salt it's usually smaller, and in an alloy it also counts how the atoms share the space.", "Our own script averages the atoms' charges, and gives any maximum of the density on a bond between two like atoms of a non-metal or metalloid to those atoms.", "The remaining notes are on the crystal's structure and ground state.", "In our tests on oxides, the gap in r²SCAN with a U missed measured ones by 0.5 eV on average, and was about as often too wide as too narrow.", "r²SCAN+U can choose the wrong magnetic order, or give one to a crystal that really has none."], "caution": "The crystal's structure or ground state is in some doubt; see the notes after the results.", "structure": {"cell": {"a": 8.435, "c": 4.219}, "sites": [["Mg", "2e", 0, 0.5, 0.5], ["Mg", "4k", 0.2494, 0.2494, 0.5], ["Mg", "4l", 0.2498, 0, 0], ["Mg", "4n", 0.249, 0.5, 0], ["Co", "1b", 0, 0, 0.5], ["V", "1d", 0.5, 0.5, 0.5], ["O", "1a", 0, 0, 0], ["O", "1c", 0.5, 0.5, 0], ["O", "2f", 0, 0.5, 0], ["O", "4j", 0.2499, 0.2499, 0], ["O", "4m", 0.2525, 0, 0.5], ["O", "4o", 0.2453, 0.5, 0.5]], "relaxed_in": "r²SCAN+U (U = 2.3 eV on Co and 1 eV on V)", "starting_structure": "a calculated one from the Materials Project"}, "values": {"mean_charges_e": {"Mg": 1.74, "Co": 1.32, "V": 1.45, "O": -1.7}, "charges_of_unlike_sites_e": {"O1": -1.61, "O2": -1.65, "O3": -1.74, "O4": -1.74, "O5": -1.68, "O6": -1.7}, "mean_basin_volumes_Å3": {"Mg": 4.5, "Co": 8.8, "V": 9.3, "O": 13.7}}, "ground_state": {"method": "r²SCAN+U", "program": "our DFT code", "energy_above_hull_meV_per_atom": 35, "magnetic_order": "antiferromagnetic"}, "notes_on_the_results": {"notes": ["The remaining notes are on the crystal's structure and ground state.", "The lowest calculated mixture of competing phases rests on the fitted energy of Co, with which that metal's compounds are usually off by 0.1 eV for each of its atoms, and seldom by over 0.3. Alloys and other metal-rich compounds of Co are left out in r²SCAN+U, and one of them might lower the mixture."]}, "run_times": {"this_property": ["Our DFT code, r²SCAN+U single point with Bader charges (64 atoms, 96 k-points, spin-polarised): 1.7 min on 16 vCPUs (AMD EPYC)."]}}